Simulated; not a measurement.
{"formula": "Ca2CoSbO6", "space_group": "P2_1/c", "property": "band gap and magnetic moments under pressure", "method": {"name": "r²SCAN+U (U = 2.3 eV on Co), from cells of slightly less and more volume with the shape and atoms relaxed, at 0 K", "program": "dft", "known_error": "In our tests of r²SCAN on nine mostly stiff crystals without moments, the gap's dE/d ln V was on average 1.0 eV from the measured one and its dE/dP 7 meV per GPa, though a soft crystal's error per GPa can be many times that, and those tests say nothing of a magnet's slopes."}, "notes": ["The slopes leave out spin–orbit coupling, which can change them.", "The remaining notes are on the crystal's structure and ground state.", "In our tests on oxides, the gap in r²SCAN with a U missed measured ones by 0.5 eV on average, and was about as often too wide as too narrow.", "r²SCAN+U can choose the wrong magnetic order, or give one to a crystal that really has none."], "caution": "Some of these results are doubtful; see the notes after them.", "values": {"gap_slope_with_pressure_meV_per_GPa": null, "gap_slope_with_log_volume_eV": null, "least_direct_gap_slope_with_log_volume_eV": null, "log_moment_slope_with_log_volume": null, "hydrostatic_bulk_modulus_GPa": null}, "structure": {"cell": {"a": 5.37, "b": 5.547, "c": 9.397, "beta": 124.2}, "sites": [["Ca", "4e", 0.235, 0.0523, 0.749], ["Co", "2a", 0, 0, 0], ["Sb", "2d", 0.5, 0, 0.5], ["O", "4e", 0.1583, 0.2009, 0.4518], ["O", "4e", 0.2465, 0.7035, 0.4534], ["O", "4e", 0.3462, 0.0274, 0.2544]], "relaxed_in": "r²SCAN+U (U = 2.3 eV on Co)", "starting_structure": "a calculated one from the Alexandria database"}, "ground_state": {"method": "r²SCAN+U", "program": "dft", "energy_above_hull_meV_per_atom": 39, "band_gap_eV": 1.67, "band_gap_with_spin_orbit_eV": 1.65, "magnetic_order": "antiferromagnetic", "kind_of_order_is_decided_in_this_method": false}, "notes_on_the_results": {"notes": ["Under pressure the cell has a strain that costs next to nothing, so no slope is given.", "Its elastic constants didn't settle whether the structure is mechanically stable, and these results are for it with its symmetry kept."]}, "run_times": {"this_property": ["r²SCAN+U relaxation in a fixed cell, 7 runs (40 atoms, 96 k-points, spin-polarised): from 2.5 min (5 steps) to 7.9 min (11 steps) on 16 vCPUs (AMD EPYC), summing to 26 min."]}}